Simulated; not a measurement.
{"material": "amorphous SiO₂/largely crystalline HfO₂ with an oxide layer of 75% Y and 25% Ga", "family": "dipole layers between amorphous silica and largely crystalline hafnia", "design": {"dopant": "Ga", "codopant": "Y", "share": 75}, "added_cations_1e14_per_cm2": {"Ga": 1.81, "Y": 5.44}, "method": "Learned potentials made this structure. NEP89 quenched the two films, and PET-MAD relaxed them, and then, with every mass set to 25 u, melted the middle of the stack at 5000 K, held it at 3200 K for 4.5 ps, cooled it to 1400 K in 9 ps and then to 100 K, and relaxed it. r²SCAN at 500 eV (PAW, Γ point, dipole correction) then relaxed it for up to 12 steps, towards 0.12 eV/Å. Atoms tagged 0 stayed where the potentials put them, and those tagged 2 moved as one body. The undoped stacks' and crystalline oxides' values were calculated beforehand in the DFT code, with the same PAW files. A threshold shift is the vacuum step of a blank, which is the same stack with a layer of HfO₂, less this stack's.", "check_against_measurements": "This method missed its check: for six elements, differences between mean shifts were 0.32 V off, where 0.25 was allowed and predicting no change gives 0.44. That supports a large change's direction, and not its size. The other quantities are unchecked. No measured shift was compared for Ga. Measured with Y alone, in other stacks: −0.14 V for 0.1 nm of its oxide, and −0.22 V for 0.7 nm (Zheng et al., IEEE Transactions on Electron Devices, 2022).", "limits": "There is no silicon channel, gate metal or fixed charge, and the layer was put at the interface by hand. The potentials have no explicit long-range electrostatics. PET-MAD's energies favour large dipoles more than r²SCAN's do, so it probably exaggerates differences between layers. The slab's free faces can set its gap. The melt's height is fixed by an assumed volume for each oxide, which the added thickness mostly repeats.", "note": "This is one small glass. Its step scatters from glass to glass by 0.6 to 1.2 V, depending on the layer, so only the mean of many is a prediction. A state's shares are as the DFT code divides it among the atoms, and another division would give other shares.", "zero_of_the_shifts": "The blank only adds HfO₂ to HfO₂, which should shift nothing, yet its vacuum step lies 0.26 ± 0.05 V from that of the stack with no layer, for an unknown cause. So the zero of these shifts is unsure by about that much, and those from the blank were mostly more negative than the measured ones. This layer's mean shift is negative from the blank and positive from the stack with no layer, so the calculation doesn't show which way it moves a threshold.", "threshold_shift_of_all_cells_V": {"mean": -0.229, "standard_error": 0.067, "cells": 128, "mean_from_the_stack_with_no_layer": 0.036}, "r2SCAN": {"vacuum_step_hafnia_less_silica_eV": -0.451, "slab_gap_eV": 4.347, "highest_filled_state_shares": {"O": 0.94, "Si": 0.0, "Hf": 0.04, "Y": 0.02, "Ga": 0.0}, "lowest_empty_state_shares": {"O": 0.62, "Si": 0.08, "Hf": 0.08, "Y": 0.07, "Ga": 0.16}, "threshold_shift_V": -1.175, "largest_force_left_eV_per_angstrom": 0.117, "dopants": {"Ga": {"effective_coordination_number": 3.89, "oxygen_bond_angstrom": 1.856, "share_of_its_oxygens_on_Si": 0.38, "share_of_its_oxygens_on_Hf": 0.75}, "Y": {"effective_coordination_number": 5.18, "oxygen_bond_angstrom": 2.262, "share_of_its_oxygens_on_Si": 0.39, "share_of_its_oxygens_on_Hf": 0.64}}, "Si_O_Si_bridges": 41, "oxygens_on_one_Si": 14, "O_O_bonds": 0}, "structure_from_the_learned_potentials": {"cell_angstrom": [10.5, 10.5, 29.0], "elements": "O O O Si O Si Si Si O O O O O O Si O Si Si O O O O O O Si O Si O O Si Si Si O Si O O O Si Si O O O O O O O O Si O O O Si O Si O O O O O O Si O Si O Si O Si O Si O Si O O O O O O O Hf O O O O O O Hf Hf Hf O Hf O Hf O O Hf O O O O O O O O O O Hf O O Hf O O O O Hf O Hf Hf O O O O Hf O Hf O O Hf O O O Hf Hf O O Hf Hf Hf Hf O Hf Hf O O Hf O O Y O O O O O Y O Y O Y O O Y Ga Ga Y O", "tags": "10100011111111100111100011000101010111110011101110101110000000100111000011211211212212221111122212121121122211221111222221211221111121222221222111111111111111111111", "positions_angstrom": [[5.704, 7.818, 11.58], [4.009, 0.845, 5.812], [10.076, 3.268, 10.687], [4.506, 9.771, 5.927], [3.148, 3.468, 6.279], [2.521, 4.906, 6.875], [4.071, 4.677, 9.576], [9.002, 2.997, 9.363], [8.636, 9.156, 15.005], [8.447, 4.526, 12.545], [8.654, 0.901, 16.725], [9.902, 0.398, 11.463], [0.388, 5.512, 12.112], [9.905, 8.652, 12.775], [6.153, 3.1, 10.633], [4.399, 2.02, 8.172], [7.486, 9.611, 6.118], [3.778, 1.942, 9.748], [5.004, 10.109, 12.439], [2.587, 1.046, 10.255], [7.562, 9.715, 12.026], [7.993, 0.663, 5.977], [10.472, 0.589, 6.361], [8.596, 8.468, 5.704], [6.096, 9.443, 11.457], [5.624, 4.191, 9.532], [9.773, 7.464, 6.26], [3.448, 8.718, 5.215], [9.188, 4.302, 8.389], [3.506, 10.223, 13.071], [3.411, 1.947, 6.874], [10.08, 9.28, 14.321], [0.634, 7.739, 5.37], [9.97, 4.21, 12.104], [2.069, 1.305, 7.532], [2.278, 9.779, 12.02], [2.543, 7.314, 12.303], [9.127, 9.518, 11.587], [0.226, 3.833, 14.909], [7.037, 3.322, 14.544], [2.666, 6.396, 6.167], [0.243, 10.16, 8.757], [9.082, 8.681, 10.177], [3.208, 3.455, 10.157], [0.091, 3.182, 13.322], [9.349, 5.873, 6.187], [5.954, 9.796, 9.888], [2.31, 8.377, 11.124], [1.054, 8.106, 10.165], [8.902, 1.745, 8.255], [5.188, 1.806, 10.576], [9.834, 4.478, 6.9], [3.607, 8.414, 10.155], [6.992, 4.38, 13.284], [7.659, 2.805, 10.204], [1.863, 9.152, 7.056], [10.144, 7.732, 7.836], [6.03, 9.548, 5.345], [9.42, 3.087, 6.095], [0.948, 4.583, 7.049], [9.185, 1.55, 6.655], [3.348, 5.159, 8.233], [4.808, 7.329, 10.274], [7.209, 9.273, 7.681], [2.166, 7.961, 5.941], [6.056, 3.588, 12.176], [10.368, 8.636, 9.183], [6.244, 5.72, 13.689], [1.078, 0.036, 7.417], [4.611, 9.432, 7.524], [5.838, 8.989, 8.479], [5.655, 7.423, 8.867], [2.996, 0.618, 19.795], [0.639, 5.839, 17.98], [1.64, 4.203, 23.732], [6.528, 0.914, 15.346], [8.237, 7.702, 19.951], [4.078, 0.694, 23.782], [9.732, 0.8, 18.432], [0.503, 4.162, 20.013], [1.675, 2.456, 21.776], [9.54, 3.371, 15.954], [1.638, 0.703, 23.729], [6.891, 7.697, 23.733], [0.506, 0.714, 20.15], [5.516, 4.197, 22.259], [0.268, 4.199, 22.257], [8.184, 5.946, 23.357], [6.034, 4.14, 20.06], [6.984, 2.244, 19.694], [3.084, 9.478, 17.816], [1.954, 5.944, 19.561], [3.154, 4.328, 19.877], [4.081, 4.196, 23.783], [5.516, 0.695, 22.26], [9.329, 0.698, 23.785], [2.887, 6.171, 14.678], [1.677, 9.447, 21.775], [0.542, 7.708, 20.082], [9.332, 4.198, 23.782], [5.791, 9.73, 17.978], [3.007, 7.653, 19.607], [9.648, 2.45, 21.967], [3.796, 0.896, 16.26], [8.662, 2.798, 18.803], [8.182, 9.445, 23.358], [9.652, 9.451, 21.969], [4.399, 2.445, 21.969], [7.068, 9.367, 19.618], [8.245, 0.526, 19.774], [6.926, 5.948, 21.773], [9.65, 5.948, 21.963], [0.61, 2.31, 18.09], [4.602, 4.152, 18.314], [5.722, 7.744, 20.021], [10.009, 4.129, 18.148], [8.181, 2.448, 23.36], [4.401, 9.444, 21.967], [6.927, 9.442, 21.776], [6.891, 4.2, 23.729], [1.64, 7.696, 23.726], [4.332, 0.749, 18.238], [1.677, 5.944, 21.77], [7.11, 9.639, 16.199], [8.572, 5.528, 18.483], [4.401, 5.945, 21.966], [0.265, 0.701, 22.259], [5.701, 0.655, 20.121], [5.781, 5.877, 18.136], [0.468, 9.649, 17.994], [1.852, 9.403, 19.57], [1.926, 2.444, 19.675], [9.332, 7.696, 23.779], [8.199, 9.089, 17.844], [0.268, 7.697, 22.254], [5.519, 7.695, 22.26], [2.932, 5.945, 23.355], [2.931, 2.447, 23.358], [4.081, 7.695, 23.783], [7.033, 6.067, 19.671], [2.932, 9.444, 23.357], [6.924, 2.446, 21.776], [6.888, 0.696, 23.729], [1.161, 6.671, 13.67], [0.088, 5.425, 14.782], [4.461, 3.971, 16.161], [1.197, 1.352, 11.955], [3.299, 2.543, 18.228], [3.199, 5.724, 17.672], [5.813, 2.368, 18.065], [0.399, 0.179, 14.4], [5.743, 8.182, 15.764], [4.809, 7.254, 14.043], [3.161, 1.256, 13.427], [9.715, 7.572, 18.348], [1.693, 3.54, 15.522], [4.784, 2.207, 14.925], [3.436, 9.209, 14.319], [0.682, 8.208, 14.942], [4.553, 7.717, 17.987], [7.997, 2.168, 15.622], [2.864, 4.887, 16.017], [2.083, 10.095, 15.898], [4.159, 5.915, 10.603]]}, "structure_after_r2SCAN": {"cell_angstrom": [10.5, 10.5, 29.0], "elements": "O O O Si O Si Si Si O O O O O O Si O Si Si O O O O O O Si O Si O O Si Si Si O Si O O O Si Si O O O O O O O O Si O O O Si O Si O O O O O O Si O Si O Si O Si O Si O Si O O O O O O O Hf O O O O O O Hf Hf Hf O Hf O Hf O O Hf O O O O O O O O O O Hf O O Hf O O O O Hf O Hf Hf O O O O Hf O Hf O O Hf O O O Hf Hf O O Hf Hf Hf Hf O Hf Hf O O Hf O O Y O O O O O Y O Y O Y O O Y Ga Ga Y O", "tags": "10100011111111100111100011000101010111110011101110101110000000100111000011211211212212221111122212121121122211221111222221211221111121222221222111111111111111111111", "positions_angstrom": [[5.613, 7.816, 11.556], [4.009, 0.845, 5.812], [10.095, 3.148, 10.581], [4.506, 9.771, 5.927], [3.148, 3.468, 6.279], [2.521, 4.906, 6.875], [4.081, 4.629, 9.552], [8.995, 2.977, 9.331], [8.646, 8.78, 14.802], [8.446, 4.362, 12.439], [8.594, 0.584, 16.432], [9.799, 0.349, 11.385], [0.383, 5.356, 11.95], [9.875, 8.514, 12.564], [6.14, 3.054, 10.558], [4.399, 2.02, 8.172], [7.486, 9.611, 6.118], [3.765, 1.904, 9.736], [4.944, 10.139, 12.374], [2.575, 1.0, 10.216], [7.508, 9.654, 12.014], [7.993, 0.663, 5.977], [10.472, 0.589, 6.361], [8.596, 8.468, 5.704], [6.042, 9.433, 11.444], [5.621, 4.127, 9.437], [9.773, 7.464, 6.26], [3.448, 8.718, 5.215], [9.188, 4.302, 8.389], [3.42, 10.046, 12.952], [3.411, 1.947, 6.874], [10.072, 9.032, 14.131], [0.634, 7.739, 5.37], [9.958, 4.068, 11.979], [2.069, 1.305, 7.532], [2.224, 9.63, 11.872], [2.498, 7.138, 12.14], [9.049, 9.462, 11.503], [0.203, 3.59, 14.715], [7.028, 3.108, 14.382], [2.666, 6.396, 6.167], [0.243, 10.16, 8.757], [8.976, 8.683, 10.067], [3.213, 3.422, 10.147], [0.083, 2.992, 13.133], [9.349, 5.873, 6.187], [5.916, 9.791, 9.879], [2.236, 8.23, 11.009], [0.96, 8.002, 10.087], [8.902, 1.745, 8.255], [5.184, 1.753, 10.533], [9.834, 4.478, 6.9], [3.524, 8.284, 10.026], [7.0, 4.238, 13.198], [7.654, 2.784, 10.168], [1.863, 9.152, 7.056], [10.144, 7.732, 7.836], [6.03, 9.548, 5.345], [9.42, 3.087, 6.095], [0.948, 4.583, 7.049], [9.185, 1.55, 6.655], [3.348, 5.159, 8.233], [4.774, 7.283, 10.23], [7.209, 9.273, 7.681], [2.166, 7.961, 5.941], [6.002, 3.548, 12.085], [10.31, 8.643, 9.156], [6.334, 5.605, 13.619], [1.078, 0.036, 7.417], [4.611, 9.432, 7.524], [5.838, 8.989, 8.479], [5.655, 7.423, 8.867], [2.99, 0.187, 19.484], [0.665, 5.384, 17.619], [1.628, 3.749, 23.365], [6.578, 0.58, 14.954], [8.254, 7.258, 19.538], [4.067, 0.24, 23.415], [9.704, 0.312, 18.118], [0.514, 3.713, 19.663], [1.663, 2.002, 21.408], [9.516, 3.054, 15.698], [1.627, 0.249, 23.361], [6.88, 7.244, 23.366], [0.492, 0.251, 19.791], [5.505, 3.743, 21.892], [0.256, 3.746, 21.889], [8.173, 5.492, 22.989], [6.028, 3.705, 19.697], [6.998, 1.822, 19.341], [3.151, 9.081, 17.518], [1.957, 5.522, 19.216], [3.156, 3.905, 19.529], [4.07, 3.742, 23.416], [5.504, 0.241, 21.892], [9.318, 0.245, 23.417], [2.895, 5.86, 14.443], [1.665, 8.994, 21.407], [0.535, 7.267, 19.69], [9.32, 3.744, 23.415], [5.861, 9.326, 17.672], [3.02, 7.232, 19.285], [9.636, 1.997, 21.599], [3.875, 0.514, 15.979], [8.693, 2.36, 18.507], [8.171, 8.992, 22.991], [9.641, 8.997, 21.602], [4.388, 1.992, 21.602], [7.117, 8.938, 19.295], [8.241, 0.119, 19.505], [6.915, 5.494, 21.406], [9.639, 5.494, 21.596], [0.616, 1.823, 17.728], [4.614, 3.734, 17.994], [5.745, 7.309, 19.66], [10.018, 3.682, 17.826], [8.17, 1.994, 22.992], [4.39, 8.991, 21.599], [6.916, 8.988, 21.408], [6.879, 3.746, 23.362], [1.629, 7.243, 23.359], [4.37, 0.326, 17.966], [1.666, 5.491, 21.403], [7.129, 9.371, 15.936], [8.594, 5.088, 18.136], [4.39, 5.492, 21.599], [0.254, 0.248, 21.892], [5.692, 0.242, 19.762], [5.814, 5.452, 17.768], [0.542, 9.246, 17.607], [1.867, 8.965, 19.231], [1.914, 1.999, 19.318], [9.321, 7.242, 23.412], [8.34, 8.842, 17.565], [0.257, 7.243, 21.887], [5.508, 7.241, 21.892], [2.921, 5.491, 22.988], [2.92, 1.993, 22.99], [4.07, 7.241, 23.416], [7.049, 5.624, 19.305], [2.921, 8.99, 22.99], [6.913, 1.992, 21.409], [6.877, 0.243, 23.362], [1.179, 6.422, 13.522], [0.057, 5.182, 14.612], [4.441, 3.61, 15.861], [1.135, 1.207, 11.9], [3.334, 2.105, 17.924], [3.231, 5.363, 17.388], [5.853, 1.957, 17.688], [0.348, -0.052, 14.229], [5.745, 7.908, 15.496], [4.783, 7.022, 13.83], [3.014, 1.053, 13.347], [9.73, 7.13, 17.937], [1.652, 3.25, 15.314], [4.809, 1.864, 14.66], [3.379, 8.953, 14.116], [0.689, 7.969, 14.728], [4.584, 7.308, 17.674], [7.965, 1.876, 15.361], [2.865, 4.554, 15.755], [2.04, 9.858, 15.728], [4.236, 5.838, 10.606]]}, "run_times": ["melt and quench of 2 cells with the learned potential PET-MAD, 64 runs (164 atoms): 2,831 to 5,038 s each on 4 vCPUs (AMD EPYC, Intel Xeon).", "r²SCAN relaxation, 128 runs (164 atoms): 103 to 878 s each on 16 vCPUs (AMD EPYC, Intel Xeon).", "HSE06 single point, 4 runs (164 atoms): 434 to 702 s each on 16 vCPUs (AMD EPYC, Intel Xeon)."]}